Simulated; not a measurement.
{"formula": "Ba9In4", "space_group": "I4/m", "property": "phonon-limited electrical resistivity", "method": {"name": "An attempt at harmonic phonons and their coupling to each spin's electrons by linear response in PBEsol, without spin–orbit coupling", "program": "dft", "known_error": "It leaves out magnons and disorder of the spins, and in our tests it gave 0.24 to 0.79 times the measured resistivities of seven magnets that are ordered at 300 K, and Fe's current a polarisation of 21%, against 77% measured in a film (arXiv:2412.20531)."}, "notes": ["It's in PBEsol since we don't run r²SCAN's linear response on magnets."], "caution": "The crystal's structure or ground state is in some doubt; see the notes after the results.", "values": {"resistivity_300K_microohm_cm": null}, "structure": {"cell": {"a": 14.111, "c": 6}, "sites": [["Ba", "2a", 0, 0, 0], ["Ba", "8h", 0.1158, 0.3704, 0], ["Ba", "8h", 0.3122, 0.6099, 0], ["In", "8h", 0.099, 0.7612, 0]], "relaxed_in": "r²SCAN", "starting_structure": "a calculated one from the Materials Project"}, "ground_state": {"method": "r²SCAN", "program": "dft", "energy_above_hull_meV_per_atom": 14, "magnetic_order": "ferromagnetic", "kind_of_order_is_decided_in_this_method": false}, "notes_on_the_results": {"notes": ["No value is given. PBEsol loses its moments, so the response would be of another state than the ground state's. Either state may be the real one.", "The remaining notes are on the crystal's structure and ground state.", "The magnetic order is undecided, since a rougher run with opposed spins, which are slight within the atomic spheres, ended near or below parallel spins and wasn't followed up. DFT often gives a metal weak moments that the real one lacks, so this one's may not be real."]}, "run_times": {"this_property": ["PBEsol single point (13 atoms, 24 k-points, spin-polarised): 23 s on 4 vCPUs (Intel Xeon).", "PBEsol relaxation, 3 runs (13 atoms): from 8 s (160 k-points, 2 steps) to 13 s (160 k-points, spin-polarised, 2 steps) on 16 vCPUs (AMD EPYC), summing to 33 s.", "Together these used 10 vCPU-minutes."]}}